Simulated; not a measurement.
{"formula": "BaNiIrO6", "space_group": "P312", "property": "altermagnetism and spin splitting", "method": {"name": "r²SCAN+U (U = 2.4 eV on Ni)", "program": "dft", "known_error": "Its classing of a given order agreed with a second analysis for all 137 antiferromagnets in our tests, so it is as sure as the calculated order and structure."}, "notes": ["These values belong to the calculated collinear order, which may well not be the real one, and another order would have others.", "The values leave out spin–orbit coupling.", "The remaining notes are on the crystal's structure and ground state.", "The magnetic orders were compared without spin–orbit coupling, which is strong on Ir, and can change which is lowest.", "r²SCAN+U can choose the wrong magnetic order, or give one to a crystal that really has none."], "caution": "The crystal's structure or ground state is in some doubt; see the notes after the results.", "values": {"is_altermagnet": false, "largest_spin_moment_within_a_sphere_μB": 1.05}, "structure": {"cell": {"a": 5.035, "c": 5.815}, "sites": [["Ba", "1a", 0, 0, 0], ["Ni", "1d", "1/3", "2/3", 0.5], ["Ir", "1f", "2/3", "1/3", 0.5], ["O", "6l", 0.3713, -0.0082, 0.6799]], "relaxed_in": "r²SCAN+U (U = 2.4 eV on Ni)", "starting_structure": "a calculated one from the Alexandria database"}, "ground_state": {"method": "r²SCAN+U", "program": "dft", "energy_above_hull_meV_per_atom": 64, "magnetic_order": "antiferromagnetic"}, "notes_on_the_results": {"notes": ["In the calculated order, spins are opposed in 2/3 of the Ir–Ir pairs at 5.03 Å and in half at 5.81 Å. The real crystal's pattern can be another.", "It isn't an altermagnet, since a translation takes one spin's atoms to the other's, which makes the two spins' bands the same at every k-point. None of the orders that were searched is one.", "The remaining notes are on the crystal's structure and ground state.", "In its magnetic order, a distortion shifts atoms by up to 0.01 Å, which is averaged out in the structure that is given.", "The crystal has moments on Ir, which has no U, and in our tests on such compounds the gap in r²SCAN+U was typically a third of HSE06's."]}}